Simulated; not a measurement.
{"formula": "Rb5PtAs2", "space_group": "P6_3/mmc", "property": "relaxed structure and formation energy", "method": {"name": "r²SCAN+rVV10", "program": "dft"}, "notes": ["A learned potential took the relaxation's first steps, and DFT finished it. No distortion of lower symmetry was looked for, except any that an order of spins or orbitals brings, so the crystal may be unstable against one.", "The values with spin–orbit coupling rest on a further run, with no atom moved and the spins started along c. All the others leave it out.", "The hull is built from a list of measured and predicted phases of these elements, in the same method. Most of those were relaxed by a learned potential and then loosely by DFT, which in a few left the potential's cell as it was.", "In our tests the cohesive energies of 22 transition metals missed by 0.4 eV per atom on average, and a compound carries its elements' errors in proportion.", "A label such as Rb1 counts that element's sites, in the structure's order.", "The formation energy is relative to bcc Rb, fcc Pt and grey As.", "Our list of phases has no other structure of this formula, so none was compared.", "Its two gaps alone don't show whether spin–orbit coupling has inverted the bands.", "r²SCAN+rVV10 can give a metal moments that are too large, or that the real one lacks, and can choose the wrong order."], "caution": "Some of these results are doubtful; see the notes after them.", "structure": {"cell": {"a": 5.867, "c": 19.613}, "sites": [["Rb", "2c", "1/3", "2/3", 0.25], ["Rb", "4e", 0, 0, 0.1576], ["Rb", "4f", "1/3", "2/3", 0.0495], ["Pt", "2d", "1/3", "2/3", 0.75], ["As", "4f", "1/3", "2/3", 0.627]], "relaxed_in": "r²SCAN+rVV10", "before_relaxation": {"source": "a guess, made by putting other elements into another crystal's structure, and relaxing or resizing it with learned potentials", "space_group": "P6_3/mmc", "cell": {"a": 5.934, "c": 19.788}, "sites": [["Rb", "2c", "1/3", "2/3", 0.25], ["Rb", "4e", 0, 0, 0.158], ["Rb", "4f", "1/3", "2/3", 0.0507], ["Pt", "2d", "1/3", "2/3", 0.75], ["As", "4f", "1/3", "2/3", 0.6286]]}}, "values": {"formation_energy_eV_per_atom": -0.472, "energy_above_hull_meV_per_atom": 0, "cohesive_energy_eV_per_atom": 2.52, "band_gap_eV": 0.0, "states_at_fermi_level_per_eV_per_atom": 0.26, "unenhanced_sommerfeld_coefficient_mJ_per_K2_per_mol_of_atoms": 0.61, "density_g_per_cm3": 4.39, "volume_Å3_per_atom": 36.54, "magnetic_order": "antiferromagnetic", "kind_of_order_is_decided_in_this_method": false, "net_moment_μB_per_formula_unit": 0.0, "formation_energy_with_spin_orbit_eV_per_atom": -0.467, "band_gap_with_spin_orbit_eV": 0.08, "dimensions_of_bonding": 3, "is_polar": false, "nearest_neighbours_Å": {"Pt–As": 2.41, "Rb–Pt": 3.39, "Rb–As": 3.44}, "neighbours": {"Rb1": "3 Pt at 3.39 Å and 8 Rb (6 at 3.84 and 2 at 3.93 Å)", "Rb2": "3 As at 3.44 Å, 4 Rb (1 at 3.63 and 3 at 3.84 Å) and 3 Pt at 3.84 Å", "Rb3": "4 As (1 at 3.46 and 3 at 3.71 Å) and 7 Rb (3 at 3.90, 1 at 3.93 and 3 at 4.00 Å) [RbAs₄ tetrahedron, angles 104 to 114°]", "Pt": "2 As at 2.41 Å (180° apart) and 3 Rb at 3.39 Å", "As": "1 Pt at 2.41 Å and 7 Rb (3 at 3.44, 1 at 3.46 and 3 at 3.71 Å) [AsPtRb₇ cube]"}, "lowest_mixture_of_other_formulas": [{"formula": "Rb2PtAs", "space_group": "Cmcm", "share_of_atoms": 0.5, "formation_energy_eV_per_atom": -0.512, "structure_is_from": "Alexandria"}, {"formula": "Rb3As", "space_group": "P6_3cm", "share_of_atoms": 0.5, "formation_energy_eV_per_atom": -0.42, "structure_is_by_analogy": true}], "energy_above_that_mixture_meV_per_atom": -6}, "notes_on_the_results": {"notes": ["The states at the Fermi level are averaged over about 0.1 eV. Its bands overlap so little that this average may be what gives it most of them, so they and the Sommerfeld coefficient are only rough.", "The relaxed crystal is itself among the listed phases, one built by analogy with a form of K₅AuAs₂.", "The magnetic order is undecided, since the lowest states are too close to rank with confidence.", "It has no gap, as the valence and conduction bands overlap, by at least 0.16 eV."], "on_the_method": {"known_error": "On compounds with a large volume per atom in our tests, it missed measured formation enthalpies by 0.06 eV per atom and volumes by 1.7% on average. Its competing phases and elements may have used any of our builds. Put on one zero, their energies agreed within 0.13 meV per atom in nine of ten, but about one magnetic run in fifty ended in another state."}}, "run_times": {"relaxation_and_ground_state": ["The learned potential PET-MAD, first guess at the structure, which DFT may not use (16 atoms): 8 s on 4 vCPUs (AMD EPYC).", "r²SCAN+rVV10 single point, 2 runs (16 atoms): 18 s (72 k-points, light settings) and 33 s (32 k-points, spin-polarised) on 4 vCPUs (Intel Xeon).", "r²SCAN+rVV10 single point, 6 runs (spin-polarised, light settings): from 16 s (16 atoms, 72 k-points) to 48 s (32 atoms, 36 k-points) on 16 vCPUs (Intel Xeon), summing to 3.2 min.", "r²SCAN+rVV10 relaxation, 3 runs (16 atoms, spin-polarised): from 30 s to 51 s (both of those: 243 k-points, 2 steps) on 16 vCPUs (Intel Xeon), summing to 2.0 min.", "r²SCAN+rVV10 single point with band energies, 2 runs (16 atoms, 243 k-points, spin-polarised): 43 s (bands at 6 k-points) and 96 s (bands at 63 k-points) on 16 vCPUs (Intel Xeon).", "r²SCAN+rVV10 single point with density of states (16 atoms, 50 k-points, 400-point k-mesh for the density of states, spin-polarised): 37 s on 16 vCPUs (Intel Xeon).", "r²SCAN+rVV10+SOC single point with density of states (16 atoms, 50 k-points, 400-point k-mesh for the density of states): 24 min on 16 vCPUs (Intel Xeon).", "r²SCAN+rVV10+SOC single point with band energies, 2 runs (16 atoms, 50 k-points): 83 s (bands at 10 k-points) and 1.9 min (with a search for the band edges over many further k-points) on 16 vCPUs (Intel Xeon).", "Together these used 9.5 vCPU-hours."]}}